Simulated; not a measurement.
{"formula": "SrAg2SnSe3S", "space_group": "P1", "property": "orbital make-up of the electronic states", "method": {"name": "r²SCAN+rVV10, with Löwdin's projections of the states", "program": "our DFT code", "known_error": "In our tests on 61 crystals, our DFT code and VASP agreed within 0.05 eV on a centre and 1 point on a share nine times in ten, but another choice of orbitals often changes a share by 10 to 60% of itself, and typically moves a centre by 0.1 eV, or by 0.3 for an early metal's d and 0.7 for a metal's p."}, "notes": ["Our DFT code projects the states on free atoms' orbitals, made orthogonal by Löwdin's method, and our own script averages over energy, so counts and shares are approximate.", "A shell's centre is the mean energy of the middle 80% of its filled states, over all its element's atoms, and its marks are the means around their 10% and 90% points. Its count includes its share of the bonds, so a formally empty shell has one too.", "The shares of the highest filled and the lowest empty state are means over any states that are degenerate with them. Those within 0.3 eV can differ, since a flatter band nearby can outweigh that state.", "The empty d shell of Sr is projected on for the shares, and not for the counts.", "The d shell of Sr is wide enough to take in part of the neighbours' states, so its weight in the filled states can be too high.", "These states are calculated without spin–orbit coupling, which would split Se 4p and Sn 5p.", "The remaining notes are on the crystal's structure and ground state.", "r²SCAN+rVV10 puts Cu's and Ag's filled d levels too high, so such a compound's gap is typically 0.6 to 1.1 eV too narrow, and can close."], "caution": "Some of these results are doubtful; see the notes after them.", "structure": {"cell": {"a": 6.435, "b": 6.463, "c": 6.484, "alpha": 104.26, "beta": 111.33, "gamma": 113.18}, "sites": [["Ag", "1a", 0, 0, 0], ["Ag", "1a", 0.0037, 0.6145, 0.647], ["Sr", "1a", 0.5048, 0.8215, 0.3325], ["Sn", "1a", 0.4916, 0.3194, 0.8288], ["Se", "1a", 0.4995, 0.9376, 0.854], ["Se", "1a", 0.5004, 0.3449, 0.4483], ["Se", "1a", 0.9067, 0.7069, 0.2103], ["S", "1a", 0.1046, 0.2967, 0.8168]], "relaxed_in": "r²SCAN+rVV10", "starting_structure": "a calculated one from the Open Quantum Materials Database"}, "values": {"filled_shells": {"Ag 4d": {"electrons_per_atom": 9.8, "centre_eV": -4.52, "lower_mark_eV": -5.6, "upper_mark_eV": -2.9}, "Sn 5s": {"electrons_per_atom": 1.2, "centre_eV": -9.59, "lower_mark_eV": -14.7, "upper_mark_eV": -6.7}, "Sn 5p": {"electrons_per_atom": 2.1, "centre_eV": null, "lower_mark_eV": null, "upper_mark_eV": -3.2}, "Se 4p": {"electrons_per_atom": 4.8, "centre_eV": -3.68, "lower_mark_eV": -6.1, "upper_mark_eV": -1.9}, "S 3p": {"electrons_per_atom": 4.9, "centre_eV": -3.96, "lower_mark_eV": -6.4, "upper_mark_eV": -2.0}}, "shares_within_0.3_eV_of_the_valence_band_top_percent": {"Se 4p": 53, "Ag 4d": 26, "S 3p": 15, "Sn 5p": 1, "the rest": 5}, "shares_within_0.3_eV_of_the_conduction_band_bottom_percent": {"Se 4p": 26, "Sn 5s": 14, "S 3p": 7, "Ag 4d": 5, "Sr 4d": 2, "the rest": 46}, "shares_of_the_highest_filled_state_percent": {"Se 4p": 55, "Ag 4d": 26, "S 3p": 16, "the rest": 3}, "shares_of_the_lowest_empty_state_percent": {"Se 4p": 21, "Sn 5s": 12, "Ag 4d": 6, "S 3p": 6, "Sr 4d": 2, "the rest": 53}}, "ground_state": {"method": "r²SCAN+rVV10", "program": "our DFT code", "energy_above_hull_meV_per_atom": 19, "magnetic_order": "none"}, "notes_on_the_results": {"notes": ["Part of Sn 5p lies far down, among the s bands, which pull its lower mark down to −13.9 eV, and can pull its centre too, which comes out at −6.85 eV, so neither is given as a value.", "Energies are from the valence-band top, and states are counted down to −12 eV, or −17 for Sn 5s, Sn 5p, Se 4p and S 3p. A shell may have gaps between its marks, so its centre is a mean and needn't be a level. Weight in a distant band can pull a mark far out, and the centre too.", "The rest of the states lies in shells that aren't named, such as most elements' outer s, or in no orbital, as between the atoms. At the conduction-band bottom it is so large that the named shells are a poor description. Most metals' empty p shells aren't projected on, so their neighbours' counts and shares take in part of that weight."]}, "run_times": {"this_property": ["Our DFT code, r²SCAN+rVV10 single point with density of states, 2 runs (8 atoms, 6×6×6 k-mesh, 11×11×11 k-mesh for the density of states): 89 to 98 s each on 16 vCPUs (AMD EPYC).", "Of these, the runs added for the analysis of the shells (methods run: r²SCAN+rVV10) used 24 vCPU-minutes.", "Of these, the runs added for the analysis of the band edges (methods run: r²SCAN+rVV10) used 26 vCPU-minutes.", "A calculation may also rest on runs that weren't added for it."]}}